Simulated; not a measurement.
{"formula": "BaGa2Ge2O8", "space_group": "P2_1/c", "property": "relaxed structure and ground state", "method": {"name": "r²SCAN0", "program": "dft", "in_general": "The crystal is relaxed with density functional theory in a plane-wave PAW code, using r²SCAN0, a hybrid of r²SCAN with a quarter of exact exchange, with spin. DFT starts from a learned potential's guess (PET-MAD or PET-OMat) where that lies near the starting structure, and from the starting structure too where the guess goes far. A few collinear magnetic orders are tried wherever a moment survives, and the relaxation keeps the starting symmetry unless such an order lowers it. All this is at 0 K, for perfectly ordered crystals, without zero-point energy, spin–orbit coupling, a Hubbard U or long-range dispersion forces. Here r²SCAN relaxes each crystal first and searches its magnetic orders. r²SCAN0 then relaxes it again on a coarser k-mesh, and its energy is corrected to the usual mesh by the change that r²SCAN shows between the two. In HSE06, where we tested it, that leaves an error of about 2 meV per atom in an insulator, and up to 20 in a metal. Where both functionals give a crystal no moments and a gap of over 0.15 eV, and r²SCAN shows that the coarser mesh displaces its structure, that is corrected in the same way."}, "structure": {"cell": {"a": 8.753, "b": 9.901, "c": 9.343, "beta": 90.35}, "sites": [["Ba", "4e", 0.2498, 0.0876, 0.108], ["Ga", "4e", 0.0703, 0.6922, 0.0612], ["Ga", "4e", 0.4331, 0.0794, 0.7288], ["Ge", "4e", 0.0629, 0.0828, 0.7355], ["Ge", "4e", 0.4392, 0.6964, 0.0647], ["O", "4e", 0.0062, 0.0766, 0.3042], ["O", "4e", 0.0566, 0.6338, 0.6259], ["O", "4e", 0.0617, 0.1911, 0.5909], ["O", "4e", 0.2447, 0.0855, 0.8118], ["O", "4e", 0.2607, 0.6449, 0.0098], ["O", "4e", 0.4319, 0.1907, 0.5758], ["O", "4e", 0.4425, 0.6368, 0.6242], ["O", "4e", 0.4919, 0.0891, 0.3015]], "relaxed_in": "r²SCAN0", "starting_structure": "a measured one from the Crystallography Open Database", "before_relaxation": {"space_group": "P2_1/c", "cell": {"a": 8.77, "b": 9.903, "c": 9.349, "beta": 90.36}, "sites": [["Ba", "4e", 0.2498, 0.0882, 0.1088], ["Ga", "4e", 0.07, 0.6933, 0.0609], ["Ga", "4e", 0.433, 0.0795, 0.7306], ["Ge", "4e", 0.0633, 0.0821, 0.7352], ["Ge", "4e", 0.4376, 0.6963, 0.0633], ["O", "4e", 0.0068, 0.0789, 0.3026], ["O", "4e", 0.058, 0.6343, 0.6239], ["O", "4e", 0.0625, 0.1928, 0.589], ["O", "4e", 0.2442, 0.0867, 0.8146], ["O", "4e", 0.2581, 0.6471, 0.0056], ["O", "4e", 0.4311, 0.1907, 0.5769], ["O", "4e", 0.442, 0.6352, 0.6218], ["O", "4e", 0.4938, 0.0883, 0.301]]}}, "values": {"volume_Å3_per_atom": 15.57, "density_g_per_cm3": 4.51, "formation_energy_eV_per_atom": -2.264, "band_gap_eV": 6.57, "least_direct_gap_eV": 6.57, "magnetic_order": "none"}, "measured": ["Measured at an unlisted temperature: a = 8.770 Å, b = 9.903 Å, c = 9.349 Å and β = 90.36° (Calleri and Gazzoni, Acta Crystallographica B 32, 1196, 1976; COD 2106905). The relaxed volume is 0.3% smaller. In the measured cell, the relaxed fractional coordinates put every atom within 0.05 Å of its measured place."], "notes_on_the_results": {"notes": ["Relaxed BaGa₂Ge₂O₈: space group P2_1/c, 52 atoms in the primitive cell, 15.57 Å³ per atom, 4.51 g/cm³", "Neighbours: Ba has 7 O at 2.73 to 2.82 Å [2 more O at 3.48 to 3.50 Å]. Ga1 and Ga2 have 4 O at 1.80 to 1.84 Å [GaO₄ tetrahedron, angles 101 to 116°]. Ge1 and Ge2 have 4 O at 1.72 to 1.75 Å [GeO₄ tetrahedron, angles 102 to 115°]. O1, O2, O3, O4, O6, O7 and O8 have 1 Ge at 1.72 to 1.75 Å, 1 Ga at 1.81 to 1.84 Å (Ge–O–Ga 123 to 131°) and 1 Ba at 2.73 to 2.82 Å. O5 has 1 Ge at 1.72 Å and 1 Ga at 1.80 Å (Ge–O–Ga 133°). The shortest Ga–Ge distance is 3.13 Å, Ba–Ge 3.54 Å and Ba–Ga 3.57 Å.", "Formation energy: −2.264 eV per atom, from bcc Ba (space group Im-3m), α-Ga (space group Cmce), Ge (space group Fd-3m) and O₂ molecules.", "Magnetism: no moments.", "r²SCAN had relaxed the crystal to 15.78 Å³ per atom.", "Band gap (r²SCAN0): 6.57 eV, direct, at Γ. On this structure r²SCAN's gap is 4.26 eV, and direct."]}, "run_times": {"this_calculation": ["The learned potential PET-MAD, first guess at the structure, which DFT may not use (52 atoms): 20 s on 4 vCPUs (AMD EPYC).", "r²SCAN single point, 3 runs (52 atoms): from 20 s (54 k-points) to 44 s (16 k-points, spin-polarised) on 16 vCPUs, summing to 1.7 min.", "r²SCAN single point (52 atoms, 4 k-points): 14 s on 4 vCPUs (Intel Xeon).", "r²SCAN relaxation (52 atoms, 16 k-points, 5 steps): 51 s on 16 vCPUs (Intel Xeon).", "r²SCAN0 relaxation (52 atoms, 4 k-points, 5 steps): 34 s on 32 vCPUs (AMD EPYC).", "r²SCAN single point with band energies, 2 runs (52 atoms, 16 k-points): 21 s (bands at 14 k-points) and 52 s (bands at 59 k-points) on 16 vCPUs.", "r²SCAN0 single point with band energies (52 atoms, 8 k-points, bands at 1 k-point): 42 s on 32 vCPUs (AMD EPYC).", "Together these used 1.7 vCPU-hours."]}}